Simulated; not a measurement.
{"formula": "Sc2RuIn3", "space_group": "P6_3/mmc", "property": "electric field gradients and quadrupole couplings", "method": {"name": "r²SCAN", "program": "dft", "known_error": "In our tests on 74 crystals, none a known magnet or with a U, 83 quadrupole couplings lay typically 10% from the measured ones, but small ones can be far off, and in four salts with nearly degenerate d orbitals Fe's Mössbauer splittings were mostly 1.6 to 3 times too large."}, "notes": ["The gradients are for atoms at rest. Vzz is the tensor's principal value of largest size. A coupling is the size of eQVzz/h, for the isotope's tabulated quadrupole moment Q (Stone, IAEA, INDC(NDS)-0833, 2021).", "Spin–orbit coupling is left out, which can move the gradients at and beside In. In our tests it moved some heavy elements' by next to nothing, and Bi's in Bi₂Se₃ by over half.", "The gradients are those of the magnetic state, whose order, uneven filling of the orbitals or slight distortion can give a site a gradient or an asymmetry that the structure's symmetry forbids. Where it makes a site's atoms differ, the largest is given. An NQR line leaves out the hyperfine field of that order, which would split it."], "caution": "Some of these results are doubtful; see the notes after them.", "values": {"sites": {"Sc": {"Vzz_1e21_V_per_m2": 1.04, "asymmetry": 0.0, "isotope": "45Sc", "quadrupole_coupling_size_MHz": 5.51, "highest_NQR_line_MHz": 1.18}, "Ru": {"Vzz_1e21_V_per_m2": -1.71, "asymmetry": 0.0, "isotope": "101Ru", "quadrupole_coupling_size_MHz": 19.1, "highest_NQR_line_MHz": 5.72}, "In": {"Vzz_1e21_V_per_m2": -14.7, "asymmetry": 0.31, "Vzz_axis": "along c", "isotope": "115In", "quadrupole_coupling_size_MHz": 275, "highest_NQR_line_MHz": 45.4}}}, "structure": {"cell": {"a": 5.681, "c": 8.868}, "sites": [["Sc", "4f", "1/3", "2/3", 0.0523], ["Ru", "2a", 0, 0, 0], ["In", "6h", 0.833, 0.666, 0.25]], "relaxed_in": "r²SCAN", "starting_structure": "a calculated one from the Alexandria database"}, "ground_state": {"method": "r²SCAN", "program": "dft", "energy_above_hull_meV_per_atom": 131, "magnetic_order": "ferromagnetic", "kind_of_order_is_decided_in_this_method": false}, "notes_on_the_results": {"notes": ["By Löwdin's projections, In's p orbital along the axis of Vzz holds 1.01 electrons, and the two across it 0.75 each on average. These counts move charge from anions to cations, so they compare only between sites with like neighbours, and to about 0.03 electron. In our tests such counts followed large changes of a gradient, but not always those of about 10%.", "At Sc and Ru, a coarser mesh of k-points may change the gradient by up to a quarter, or by 0.04 × 10²¹ V/m² where it is small.", "The remaining notes are on the crystal's structure and ground state.", "The magnetic order is undecided, since the lowest states are too close to rank with confidence. DFT often gives a metal weak moments that the real one lacks, so this one's may not be real."]}, "run_times": {"this_property": ["r²SCAN single point with electric field gradients, 2 runs (12 atoms, spin-polarised): 12 s (486 k-points) and 18 s (847 k-points) on 16 vCPUs (AMD EPYC).", "r²SCAN single point (12 atoms, 600 k-points, spin-polarised): 50 s on 16 vCPUs (Intel Xeon).", "Together these used 21 vCPU-minutes."]}}